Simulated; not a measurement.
{"step": "Al(CH3)3* → Al(CH3)2* + CH3*", "covered_by": "Al*, 24 in the cell, or 17.1 a nm²", "face": "Al₃Ti(110)", "about": "Part of a network of reactions for the thermal atomic layer deposition of Al3Ti on itself. The slab was cut from the crystal at rev-vdW-DF2's lattice (a = 3.833, c = 8.610 Å), and is 8.1 Å thick, with its lowest 57% of atoms held and Al outermost. In rev-vdW-DF2 it had the lowest surface energy of 23 endings of 9 low-index faces that aren't polar, each in its smallest cell, at chemical potentials midway between those of the film's equilibria with its two neighbouring solids. In rev-vdW-DF2's tests of this slab with Cl, CO and an adatom, a finer k-mesh than the energies' moved an energy of adsorption by up to 0.03 eV (1.9%), a wider cell (where the site was the same) by 0.007 eV (0.5%), and more held layers by 0.07 eV (4.5%), where the percentages are of those energies' mean size.", "method": "Plane-wave PAW DFT in our DFT code. rev-vdW-DF2 made the structures and vibrations, from starts that learned potentials proposed, and r²SCAN+rVV10, optB88-vdW and RPBE are single points on those structures. optB88-vdW is close kin to rev-vdW-DF2, so their agreement shows little. RPBE has no dispersion, so it binds large fragments too weakly, to the slab and to each other. A star marks what is adsorbed. Energies are electronic, with no zero-point energy unless they say so. PET-MAD ran with D3 dispersion. The slab is Al66Ti18, with its lowest 48 atoms held, in a cell of 1.40 nm² by 27.5 Å, with a dipole correction. Its k-mesh is 2×2 shifted for structures and 3×3 shifted for energies, which are extrapolated from a Gaussian smearing of 0.2 eV. Each energy had a search for lower electronic states. rev-vdW-DF2's also tested for a magnet, and the other methods have spin only where it found one. In a bond or a structure the slab's atoms are marked (s) and the layer's (l), and z is from the slab's highest atom under the layer alone. Atoms count as bonded within 1.22 times the sum of their covalent radii plus 0.1 Å, and hollows of different stacking aren't told apart. Wavenumbers are with the slab held still, so by the reduced mass the stretch of a bond to one of its atoms is too low, by up to about half where that atom is much the lighter. The layer is held still too, so the stretch of a heavy atom's bond to one of its light atoms can be several times too low. The layer serves as the surface. Its atoms stay near their places in the lowest arrangement found in which all touch the slab, and none of the slab's moves by over about 1.8 Å. Each energy is taken against that layer alone. Whatever the equation names is added to the whole layer. Whether such a layer would form, or last at a process's temperature, isn't tested here. Each reactant and product is at its lowest found, in a cell of its own with the whole layer.", "the_layer_alone_in_rev-vdW-DF2": {"copies_by_their_bonds": {"Al to 1 Al": 12, "Al to 5 Al": 6, "Al to 4 Al and 1 Ti": 6}, "contacts_of_bonding_length_between_copies": {"Al–Al": 72}}, "search": "The learned potential PET-MAD began 18 scans and 40 guesses with the bonds half made, and refined the lowest. DFT tried 3 of its lowest paths, and a lower one may exist. Moves between sites are taken to be faster than the step.", "known_errors": ["Against 15 barriers of small molecules on Ru, Rh, Ir and NiAl, derived from measurements (three are those of functionals that match molecular beams, one of them RPBE), the mean absolute error was 0.41 eV (46% of the mean size) in rev-vdW-DF2, 0.50 (55%) in r²SCAN+rVV10, 0.35 (39%) in optB88-vdW and 0.16 (18%) in RPBE. On average rev-vdW-DF2 put the 7 from the gas 0.56 eV (77%) too low, the 5 splittings on the surface 0.29 eV (31%) too low and the 3 recombinations 0.28 eV (22%) too high. In rev-vdW-DF2, 29 differences between them of over 0.2 eV (0.87 on average) were 58% off, and 86% had the right sign. So rev-vdW-DF2 missed our pass mark (0.2 eV and 25%, with differences under 50% off and 85% right in sign). RPBE met it. Trends between faces are barely tested. No measured case had a halogen, a precursor or a large ligand, or was on Mo or a silicide.", "In all 26 whole reactions that were checked against tabulated enthalpies (of metal halides, carbonyls and RuO₄), all four methods put the way from the gaseous precursor to the film too far uphill, by a mean 1.6 to 1.9 eV a molecule (47% to 57% of the mean size). Their spread doesn't show this error, and how it's shared among the steps is unknown.", "That check is of clean faces. Among spectators only two values were checked, water's binding among O on Ru and CO's barrier to burning among O on Rh (with 0.44 of a layer, against the measured 0.5), and the mean absolute error was 0.18 eV (20% of the mean size) in rev-vdW-DF2, 0.33 (37%) in r²SCAN+rVV10, 0.18 (21%) in optB88-vdW and 0.27 (30%) in RPBE. These are too few for a pass.", "A lower arrangement may exist. A fragment that is no step's reactant has seldom had such a start.", "Of 161 random states and tops on covered faces, a search twice as long from another seed found one lower by over 0.1 eV for 29 (18%), by 1.12 eV at most, and only a higher one for 25. It found one for 1 of the 2 that had none.", "In 14 random cases with no spin in the narrower cells, VASP's r²SCAN+rVV10 gave the saddles' heights over their two ends within 0.008 eV of this program's on average (1.0% of their mean size), and 0.04 eV at worst."], "outcome": "The top is a saddle that was converged on DFT's forces, with a negative curvature along its mode. DFT relaxations from its two sides gave the structures before and after it. Those could stop at 0.05 eV/Å, so either may be a shelf and no true minimum.", "top_above_the_reactants_eV": {"covered": {"rev-vdW-DF2": 0.17, "r²SCAN+rVV10": 0.28, "optB88-vdW": 0.12, "RPBE": 0.15, "range": "0.16 eV, 89% of their mean size (0.16 eV without RPBE)"}}, "top_above_the_free_molecule_eV": {"covered": {"rev-vdW-DF2": -0.53, "r²SCAN+rVV10": -0.41, "optB88-vdW": -0.68, "RPBE": 0.25, "range": "0.93 eV, 199% of their mean size (0.27 eV without RPBE)", "signs": "differ, but only by RPBE's"}}, "top_above_the_products_eV": {"covered": {"rev-vdW-DF2": 0.27, "r²SCAN+rVV10": 0.49, "optB88-vdW": 0.11, "RPBE": 0.35, "range": "0.38 eV, 125% of their mean size (0.38 eV without RPBE)"}}, "reaction_energy_eV": {"covered": {"rev-vdW-DF2": -0.1, "r²SCAN+rVV10": -0.21, "optB88-vdW": 0.01, "RPBE": -0.2, "range": "0.22 eV, 169% of their mean size (0.22 eV without RPBE)", "signs": "too near zero to tell"}, "clean": {"rev-vdW-DF2": -0.08, "r²SCAN+rVV10": 0.03, "optB88-vdW": -0.13, "RPBE": -0.25}}, "rates": {"about": "By transition-state theory, at kT/h over the highest in free energy of the top and the two sides, with no tunnelling, diffusion or count of equivalent paths. Where two fragments meet, a constant is per site, and is to be multiplied by both coverages. The adsorbate's atoms vibrate harmonically on a rigid slab, with imaginary modes and those under 50 cm⁻¹ raised to that, which understates the entropy of what is loosely bound. They leave out the layer's own vibrations and the entropy of its arrangements.", "°C": [200, 300, 400], "forward": {"rev-vdW-DF2_zero_point_change_to_the_top_eV": -0.02, "rev-vdW-DF2_prefactor_over_the_top_at_300_°C_per_s": "1.2e+13", "log10_rate_constant_per_s": {"rev-vdW-DF2": [11.5, 11.8, 12.0], "r²SCAN+rVV10": [10.2, 10.8, 11.1], "optB88-vdW": [12.0, 12.2, 12.4], "RPBE": [11.7, 12.0, 12.1], "range": [1.8, 1.4, 1.3], "range_without_RPBE": [1.8, 1.4, 1.3]}}, "backward": {"rev-vdW-DF2_zero_point_change_to_the_top_eV": 0.0, "rev-vdW-DF2_prefactor_over_the_top_at_300_°C_per_s": "2.6e+12", "log10_rate_constant_per_s": {"rev-vdW-DF2": [9.5, 10.0, 10.4], "r²SCAN+rVV10": [7.2, 8.1, 8.7], "optB88-vdW": [11.3, 11.5, 11.6], "RPBE": [8.7, 9.3, 9.8], "range": [4.1, 3.4, 2.9], "range_without_RPBE": [4.1, 3.4, 2.9]}}, "from_the_gas": {"about": "Of an ideal gas that is trapped at every collision, and then either leaves or takes this step, on 15 sites a nm².", "collisions_per_site_and_s_at_10_Pa": [9500.0, 8600.0, 8000.0], "log10_chance_per_collision": {"rev-vdW-DF2": [-0.1, -0.4, -0.8], "r²SCAN+rVV10": [-0.7, -1.2, -1.6], "optB88-vdW": [0.0, 0.0, -0.1], "RPBE": [-7.7, -7.1, -6.6], "range": [7.7, 7.1, 6.5], "range_without_RPBE": [0.7, 1.2, 1.5]}}}, "in_rev-vdW-DF2": {"apart": {"Al(CH3)3*": "Al to 2 Al; C to 1 Al", "Al(CH3)2*": "Al to 5 Al", "CH3*": "C to 1 Al"}, "along_the_path": {"before": {"eV_against_the_top_on_the_structures_mesh": -0.15, "parting_Al1–C2_Å": 2.21, "bonded": "Al to 2 Al; C to 1 Al"}, "top": {"eV_against_the_top_on_the_structures_mesh": 0.0, "parting_Al1–C2_Å": 2.96, "bonded": "Al to 1 Al; C to 1 Al"}, "after": {"eV_against_the_top_on_the_structures_mesh": -0.14, "parting_Al1–C2_Å": 4.13, "bonded": "Al to 2 Al; C to 1 Al"}}, "at_the_top": {"bonds_to_the_slab_Å": {"Al1–Al(l)": [2.58], "C2–Al(l)": [2.01]}, "own_bonds_Å": {"Al1–C6": 1.97, "Al1–C10": 1.97}, "bader_charge_e": -0.29, "bader_charges_e": {"Al1": 1.92, "C2": -0.74, "C6": -0.72, "C10": -0.72}, "work_function_eV": {"the_layer_alone": 4.32, "with_it": 4.23}, "wavenumbers_cm-1": "49i 34 62 77 81 103 105 120 127 132 172 225 445 545 560 576 600 622 646 670 705 1159 1166 1171 1387 1389 1390 1395 1398 1407 2909 2917 2922 2969 2989 2990 2996 2997 3002", "structure_Å": "Al1 0.00 0.00 5.18; C2 2.77 1.03 5.29; H3 1.96 1.66 5.70; H4 3.69 1.63 5.37; H5 2.91 0.15 5.94; C6 -0.72 1.61 6.05; H7 -0.49 2.53 5.49; H8 -0.33 1.72 7.07; H9 -1.82 1.55 6.12; C10 0.42 -1.68 6.11; H11 -0.50 -2.27 6.25; H12 1.13 -2.31 5.55; H13 0.84 -1.49 7.11; Al(l) -0.03 -0.11 2.60; Al(l) 2.64 0.50 3.35"}}, "notes": ["On the clean face's lowest proposed path DFT found no saddle, as it only falls towards the products, so there is no top to compare.", "In RPBE the reactant lies above the free molecule at this structure, so barriers and rates from that state mean little there."], "doubts": ["Some of these results are doubtful; see the notes after them."], "notes_on_the_results": {"doubts": ["In rev-vdW-DF2 3 of 5 starts of Al(CH3)3* on the clean face didn't stay as they were. The lowest of those became Al(CH3)* + 2 CH3*, 0.27 eV below the given state, which may be short-lived.", "In rev-vdW-DF2 4 of 6 starts of Al(CH3)2* on the clean face didn't stay as they were. The lowest of those became Al(CH3)* + CH3*, 0.07 eV below the given state, which may be short-lived.", "The top moves an atom of the slab or the layer by 0.88 Å, so it doesn't simply lie on the face as that was cut."]}, "run_times": ["a search for a fragment's layers with the learned potential PET-MAD (114 atoms): 1,811 s on 16 vCPUs (AMD EPYC).", "anneals by molecular dynamics, and relaxations with a learned potential, and not DFT (108 atoms): 63 s on one shared H100.", "relaxations with a learned potential, and not DFT (108 atoms): 2 s on one shared H100.", "rev-vdW-DF2 relaxation of a slab in our DFT code, 4 runs (108 atoms): 74 to 128 s each on 16 vCPUs (AMD EPYC).", "rev-vdW-DF2 single point on a slab in our DFT code, with a search for lower electronic states, 4 runs (108 to 121 atoms): 50 to 234 s each on 16 vCPUs (AMD EPYC, Intel Xeon).", "a search for a fragment's poses with the learned potential PET-MAD (121 atoms): 1,041 s on 16 vCPUs (AMD EPYC).", "a search for a step's saddles with the learned potential PET-MAD (121 atoms): 2,038 s on 16 vCPUs (Intel Xeon).", "rev-vdW-DF2 search for a saddle and its ends in our DFT code, with the learned potential PET-MAD choosing the steps (121 atoms): 787 s on 16 vCPUs (AMD EPYC).", "r²SCAN+rVV10 single point on a slab in our DFT code, with a search for lower electronic states, 2 runs (108 to 121 atoms): 112 to 127 s each on 16 vCPUs (AMD EPYC).", "optB88-vdW single point on a slab in our DFT code, with a search for lower electronic states, 2 runs (108 to 121 atoms): 67 to 77 s each on 16 vCPUs (Intel Xeon).", "RPBE single point on a slab in our DFT code, with a search for lower electronic states, 2 runs (108 to 121 atoms): 28 to 97 s each on 16 vCPUs (AMD EPYC, Intel Xeon).", "rev-vdW-DF2 force constants of an adsorbate by finite differences in our DFT code, 3 runs (121 atoms): 426 to 826 s each on 16 vCPUs (AMD EPYC, Intel Xeon)."]}